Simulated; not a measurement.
{"formula": "TlBi3O4Br2", "space_group": "Amm2", "property": "Bader charges", "method": {"name": "r²SCAN, with Bader's analysis of the density", "program": "our DFT code", "known_error": "In our tests on over 100 crystals, our DFT code's and VASP's mean charges of an element differed by 0.01 e in the median, and by about 0.3 e at most, in perchlorates, where our DFT code's match a calculation with all the electrons."}, "notes": ["A Bader charge is not an oxidation state: in a salt it's usually smaller, and in an alloy it also counts how the atoms share the space.", "Our own script averages the atoms' charges, and gives any maximum of the density on a bond between two like atoms of a non-metal or metalloid to those atoms.", "The values leave out spin–orbit coupling.", "The remaining notes are on the crystal's structure and ground state.", "The gap in r²SCAN is typically 20 to 30% too narrow, by our tests.", "With spin–orbit coupling a gap in r²SCAN is usually too narrow, so it needn't be nearer the real one than the gap without."], "values": {"mean_charges_e": {"Tl": 0.72, "Bi": 1.87, "O": -1.23, "Br": -0.71}, "mean_basin_volumes_Å3": {"Tl": 26.9, "Bi": 21.0, "O": 13.7, "Br": 34.3}}, "structure": {"cell": {"a": 5.636, "b": 5.622, "c": 13.463}, "sites": [["Tl", "2a", 0, 0, 0], ["Bi", "2a", 0, 0, 0.2895], ["Bi", "2b", 0.5, 0, 0.4543], ["Bi", "2b", 0.5, 0, 0.7901], ["O", "8f", 0.2617, 0.2382, 0.3715], ["Br", "2a", 0, 0, 0.6555], ["Br", "2b", 0.5, 0, 0.1427]], "relaxed_in": "r²SCAN", "starting_structure": "a calculated one, made by putting other elements into a structure from the Materials Project or the Crystallography Open Database and relaxing it with the learned potential PET-OMat"}, "ground_state": {"method": "r²SCAN", "program": "our DFT code", "energy_above_hull_meV_per_atom": 9, "magnetic_order": "none"}, "run_times": {"this_property": ["Our DFT code, r²SCAN single point with Bader charges (10 atoms, 200 k-points): 44 s on 4 vCPUs (Intel Xeon)."]}}